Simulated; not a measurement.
{"formula": "NaCl", "space_group": "Fm-3m", "property": "a first look at the mean thermal expansion and, from orthorhombic up, each axis's", "method": {"name": "quasi-harmonic phonons in a learned potential, starting from the crystal as relaxed in r²SCAN", "program": "the learned potential PET-OMat", "settings": {"potential": "PET-OMat"}, "run_in": "PET-OMat", "by_quantity": ["bulk modulus: PET-OMat, Reuss's bound at 300 K, on a structure that the potential relaxed and DFT didn't", "Grüneisen parameter, linear thermal expansion: PET-OMat, quasi-harmonic to first order, on a structure that the potential relaxed and DFT didn't, at 300 K", "heat capacity: PET-OMat, quasi-harmonic to first order, at constant pressure, on a structure that the potential relaxed and DFT didn't, at 300 K"], "in_general": "The potential, not DFT, relaxes the crystal, whose phonons are calculated with it pulled and pushed. Grüneisen's relation gives the expansion, at the volume of 0 K. A potential's phonons can change erratically with strain. Which axis expands most is often wrong. The potential gives the forces and stresses. Our own scripts relax the crystal and take its compliance and force constants by finite differences, phonopy interpolates those, and the scripts sum over the modes.", "caveats": ["This first-order formula was chosen here over the full quasi-harmonic one because it matched measured expansions better, and this crystal may have been among those compared."]}, "notes": ["Thermal expansion, quasi-harmonic to first order, in the learned potential PET-OMat, which learned PBE. The potential itself relaxed the crystal, to 23.05 Å³ per atom, and every value here is for that structure, which DFT didn't relax. The phonons are on a dense mesh, with the crystal pulled and pushed a little. It leaves out electrons, spins, defects, melting and other changes of phase, and any anharmonicity beyond the modes' shift with strain."], "structure": {"cell": {"a": 5.606}, "sites": [["Na", "4a", 0, 0, 0], ["Cl", "4b", 0.5, 0.5, 0.5]], "relaxed_in": "r²SCAN", "starting_structure": "a measured one from the Crystallography Open Database"}, "values": {"mean_linear_thermal_expansion_at_300_K_by_a_learned_potential_in_10⁻⁶/K": 46.4, "mean_linear_thermal_expansion_from_300_to_1000_K_by_a_learned_potential_in_10⁻⁶/K": null, "mean_Grüneisen_parameter_at_300_K_by_a_learned_potential": 1.76, "thermal_pressure_coefficient_at_300_K_by_a_learned_potential_in_MPa/K": 3.02, "Reuss_bulk_modulus_at_300_K_by_a_learned_potential_in_GPa": "17.1 (and 23.7 at 0 K without vibrations)", "heat_capacity_at_constant_pressure_at_300_K_by_a_learned_potential_in_J/(K·mol_of_atoms)": 25.9, "thermal_expansion_along_a_at_300_K_by_a_learned_potential_in_10⁻⁶/K": 46.4, "thermal_expansion_along_b_at_300_K_by_a_learned_potential_in_10⁻⁶/K": 46.4, "thermal_expansion_along_c_at_300_K_by_a_learned_potential_in_10⁻⁶/K": 46.4}, "notes_on_the_results": {"notes": ["At 300 K the mean linear coefficient is 46.4 × 10⁻⁶/K. The mean coefficient is 35.1 at 100 K, 44.3 at 200 K and 47.2 at 400 K. By 500 K its mean length has changed by over 1.7%, beyond which this first-order theory isn't trusted. At face value, and if the crystal stays solid, it gives an average of 47.6 from 300 to 1000 K, which isn't counted as a result. The modes and the stiffness are kept as at 0 K, so a real crystal's coefficient usually rises further when hot.", "At 300 K the coefficient is the mean Grüneisen parameter, 1.76, times the heat capacity, 1.71 J/(K cm³), over three times the bulk modulus, 21.7 GPa by Reuss's bound, all at the volume that zero-point motion gives at 0 K. The first two multiply to the thermal pressure coefficient, by which the pressure rises at fixed volume: 3.02 MPa/K.", "The lowest third of the modes, at 90 cm⁻¹ on average and with 61% of their kinetic energy on Cl, have a Grüneisen parameter of 1.16, and add 10.4 × 10⁻⁶/K to the mean coefficient. For the middle third (133 cm⁻¹, 55% on Na) those are 2.08 and 18.2, and for the highest (170 cm⁻¹, 56% on Na) 2.07 and 17.8.", "Zero-point motion changes the static crystal's volume by +1.37%, and warming to 300 K by a further +3.13%. That takes the bulk modulus from the static crystal's 23.7 GPa to 17.1. The heat capacity at 300 K is 24.1 J/(K·mol of atoms) at constant volume, and 25.9 at constant pressure."]}, "run_times": {"this_calculation": ["The learned potential PET-OMat, relaxation (2 atoms): 10 s on 4 vCPUs (AMD EPYC).", "The learned potential PET-OMat, relaxation, and quasi-harmonic phonons in supercells (2-atom unit cell): 19 s on 4 vCPUs (AMD EPYC).", "Together these used 1.9 vCPU-minutes."]}}